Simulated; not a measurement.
{"formula": "Fe2Mo3O8", "space_group": "Cmc2_1", "property": "the gap and the moments in a hybrid functional", "method": {"name": "a hybrid functional, starting from the crystal as relaxed in r²SCAN+U (U = 2.5 eV on Fe and 2.7 eV on Mo)", "program": "dft", "settings": {"hybrid": "PBE0"}, "run_in": "PBE0", "as_run": ["The DFT code calculated the crystal as relaxed in r²SCAN+U, with no atom moved and in its magnetic order, in PBE0, which has 25% exact exchange at every range, with the rest of exchange and correlation from PBE."], "in_general": "Bands and any moments are made self-consistent in the hybrid from the ground state's magnetic order, with atoms held and without spin–orbit coupling. The less a crystal screens, the more exact exchange it needs. In our tests against 125 nonmagnetic solids' measured gaps, HSE06 was mostly nearer where PBE0 gave under 5 eV, which averaged 0.5 too wide. PBE0 was nearer above. Beyond 6.5 eV both fell short. The DFT code gives the levels and the moments, and our own scripts find the band edges among them."}, "notes": ["The DFT code calculated the crystal as relaxed in r²SCAN+U, with no atom moved and in its magnetic order, in PBE0, which has 25% exact exchange at every range, with the rest of exchange and correlation from PBE."], "structure": {"cell": {"a": 5.778, "b": 10.014, "c": 10.13}, "sites": [["Fe", "4a", 0, 0.1684, 0], ["Fe", "4a", 0, 0.1685, 0.4403], ["Mo", "4a", 0, 0.3548, 0.7371], ["Mo", "8b", 0.2182, 0.4275, 0.2373], ["O", "4a", 0, 0.0152, 0.8528], ["O", "4a", 0, 0.1654, 0.6345], ["O", "4a", 0, 0.3333, 0.1218], ["O", "4a", 0, 0.4996, 0.3775], ["O", "8b", 0.2342, 0.2449, 0.8471], ["O", "8b", 0.2496, 0.0826, 0.1229]], "relaxed_in": "r²SCAN+U (U = 2.5 eV on Fe and 2.7 eV on Mo)", "starting_structure": "a measured one from the Crystallography Open Database"}, "values": {"band_gap_by_PBE0_in_eV": 2.73}, "notes_on_the_results": {"notes": ["Band gap (PBE0): 2.73 eV, indirect, from a point near k = (0.27, 0, 0) to the zone-boundary point k = (0.5, 0.5, 0.5). The least direct gap is 2.77 eV, at a point near k = (0.22, 0, 0). r²SCAN+U's own gap is 1.56 eV, from a point near k = (0.27, 0, 0) to Γ, and its least direct gap is 1.58 eV. Here k is in the reciprocal axes of the conventional cell.", "Moments in PBE0: Fe2 3.32 (3.31 before), Fe1 3.46 (3.45 before) μB, with a net moment of 0.00 μB per formula unit."]}, "run_times": {"this_calculation": ["PBE0 single point with band energies (26 atoms, 24 k-points, bands at 5 k-points, spin-polarised): 5.0 min on 16 vCPUs (AMD EPYC)."]}}